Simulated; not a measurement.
{"step": "Al(hfac)(CH3)* → Al(hfac)* + CH3*", "abbreviations": {"hfac": "hexafluoroacetylacetonate, C5HO2F6"}, "face": "Cu(111)", "about": "Part of a network of reactions for the thermal atomic layer deposition of Cu on itself. The slab was cut from the crystal at rev-vdW-DF2's lattice (a = 3.608 Å), and is 6.2 Å thick, with its lowest 50% of atoms held. In rev-vdW-DF2's tests of this slab with Cl, CO and an adatom, a finer k-mesh than the energies' moved an energy of adsorption by up to 0.02 eV (1.4%), a wider cell (where the site was the same) by 0.03 eV (2.2%), and more held layers by 0.04 eV (3.0%), where the percentages are of those energies' mean size.", "method": "Plane-wave PAW DFT in our DFT code. rev-vdW-DF2 made the structures and vibrations, from starts that learned potentials proposed, and r²SCAN+rVV10, optB88-vdW and RPBE are single points on those structures. optB88-vdW is close kin to rev-vdW-DF2, so their agreement shows little, and RPBE has no dispersion, so it binds large fragments too weakly. A star marks what is adsorbed. Each fragment is alone in its cell on a clean face, where a film that grows is crowded and rough. Energies are electronic, with no zero-point energy unless they say so. The slab is Cu100, with its lowest 50 atoms held, in a cell of 1.41 nm² by 25 Å, with a dipole correction. Its k-mesh is 2×2 shifted for structures and 3×3 shifted for energies, which are extrapolated from a Gaussian smearing of 0.2 eV. Each energy had a search for lower electronic states. rev-vdW-DF2's also tested for a magnet, and the other methods have spin only where it found one. Wavenumbers are with the slab held still, so by the reduced mass the stretch of a bond to one of its atoms is too low, by up to about half where that atom is much the lighter. Reactants and products are each at their lowest found, and apart, from runs that aren't among those timed here. Atoms count as bonded within 1.22 times the sum of their covalent radii plus 0.1 Å, and hollows of different stacking aren't told apart.", "search": "The learned potential PET-MAD began 18 scans and 40 guesses with the bonds half made, and refined the lowest, which it also tried at 24 other places. Another learned potential climbed from 32 copies of the lowest tops. DFT tried 2 of the lowest paths, and a lower one may exist. Moves between sites and conformers are taken to be faster than the step. One calculator jumped between all these structures, which is the likely cause of any warning on its trajectory's energy.", "known_errors": ["Against 15 barriers of small molecules on Ru, Rh, Ir and NiAl, derived from measurements (three are those of functionals that match molecular beams, one of them RPBE), the mean absolute error was 0.41 eV (46% of the mean size) in rev-vdW-DF2, 0.50 (55%) in r²SCAN+rVV10, 0.35 (39%) in optB88-vdW and 0.16 (18%) in RPBE. On average rev-vdW-DF2 put the 7 from the gas 0.56 eV (77%) too low, the 5 splittings on the surface 0.29 eV (31%) too low and the 3 recombinations 0.28 eV (22%) too high. In rev-vdW-DF2, 29 differences between them of over 0.2 eV (0.87 on average) were 58% off, and 86% had the right sign. So rev-vdW-DF2 missed our pass mark (0.2 eV and 25%, with differences under 50% off and 85% right in sign). RPBE met it. Trends between faces are barely tested. No measured case had a halogen, a precursor or a large ligand, or was on Mo or a silicide.", "In all 26 whole reactions that were checked against tabulated enthalpies (of metal halides, carbonyls and RuO₄), all four methods put the way from the gaseous precursor to the film too far uphill, by a mean 1.6 to 1.9 eV a molecule (47% to 57% of the mean size). Their spread doesn't show this error, and how it's shared among the steps is unknown.", "A random 162 steps were searched again on PET-MAD alone, about three times as hard and from another seed. In rev-vdW-DF2 its top was over 0.1 eV lower (about 14% of a typical barrier) in 24, and that much higher in 11. Only 10 of the lower ones were converged saddles that lead to the products, and those were at most 0.5 eV lower.", "As a test of the program alone, VASP made r²SCAN+rVV10 single points on the same structures for 1099 steps of smaller fragments without spin. Its barriers differed from our DFT code's by a mean 0.004 eV (0.6% of their mean size), and by at most 0.03."], "outcome": "The top is a saddle that was converged on DFT's forces, with a negative curvature along its mode. DFT relaxations from its two sides gave the structures before and after it. Those could stop at 0.05 eV/Å, so either may be a shelf and no true minimum.", "top_above_the_reactants_eV": {"rev-vdW-DF2": 0.91, "r²SCAN+rVV10": 0.94, "optB88-vdW": 1.06, "RPBE": 0.72, "range": "0.34 eV, 37% of their mean size (0.15 eV without RPBE)"}, "reaction_energy_eV": {"rev-vdW-DF2": 0.69, "r²SCAN+rVV10": 0.65, "optB88-vdW": 0.89, "RPBE": 0.43, "range": "0.46 eV, 69% of their mean size (0.24 eV without RPBE)", "signs": "agree"}, "rates": {"about": "By transition-state theory, at kT/h over the highest in free energy of the top and the two sides, with no tunnelling, diffusion or count of equivalent paths. Where two fragments meet, a constant is per site, and is to be multiplied by both coverages. The adsorbate's atoms vibrate harmonically on a rigid slab, with imaginary modes and those under 50 cm⁻¹ raised to that, which understates the entropy of what is loosely bound.", "°C": [200, 300, 400], "forward": {"rev-vdW-DF2_zero_point_change_to_the_top_eV": -0.03, "rev-vdW-DF2_prefactor_over_the_top_at_300_°C_per_s": "1.6e+12", "log10_rate_constant_per_s": {"rev-vdW-DF2": [2.8, 4.4, 5.6], "r²SCAN+rVV10": [2.5, 4.2, 5.4], "optB88-vdW": [1.2, 3.1, 4.5], "RPBE": [4.8, 6.1, 7.0], "range": [3.6, 3.0, 2.5], "range_without_RPBE": [1.6, 1.3, 1.1]}}, "backward": {"rev-vdW-DF2_zero_point_change_to_the_top_eV": 0.0, "rev-vdW-DF2_prefactor_over_the_top_at_300_°C_per_s": "3.6e+12", "log10_rate_constant_per_s": {"rev-vdW-DF2": [10.1, 10.6, 10.9], "r²SCAN+rVV10": [9.4, 9.9, 10.3], "optB88-vdW": [10.7, 11.0, 11.2], "RPBE": [9.4, 10.0, 10.4], "range": [1.3, 1.1, 0.9], "range_without_RPBE": [1.3, 1.1, 0.9]}}}, "in_rev-vdW-DF2": {"apart": {"Al(hfac)(CH3)*": "Al to 3 Cu", "Al(hfac)*": "Al to 3 Cu", "CH3*": "C to 3 Cu"}, "along_the_path": {"before": {"eV_against_the_top_on_the_structures_mesh": -0.9, "parting_Al1–C2_Å": 1.96, "bonded": "Al to 3 Cu"}, "top": {"eV_against_the_top_on_the_structures_mesh": 0.0, "parting_Al1–C2_Å": 2.79, "bonded": "Al to 3 Cu; C to 1 Cu"}, "after": {"eV_against_the_top_on_the_structures_mesh": -0.21, "parting_Al1–C2_Å": 4.1, "bonded": "Al to 3 Cu; C to 3 Cu"}}, "at_the_top": {"bonds_to_the_slab_Å": {"Al1–Cu(s)": [2.39, 2.48, 2.49], "C2–Cu(s)": [2.09]}, "own_bonds_Å": {"Al1–O6": 1.82, "O6–C7": 1.3, "C7–C8": 1.39, "C8–C10": 1.39, "Al1–O11": 1.82, "C10–O11": 1.3, "C10–C12": 1.52, "C12–F13": 1.35, "C12–F14": 1.35, "C12–F15": 1.35, "C7–C16": 1.52, "C16–F17": 1.35, "C16–F18": 1.35, "C16–F19": 1.35}, "bader_charge_e": 0.41, "bader_charges_e": {"Al1": 1.93, "C2": -0.34, "O6": -1.28, "C7": 0.73, "C8": 0.0, "C10": 0.72, "O11": -1.29, "C12": 1.77, "F13": -0.61, "F14": -0.62, "F15": -0.63, "C16": 1.77, "F17": -0.63, "F18": -0.62, "F19": -0.61}, "work_function_eV": {"clean": 5.04, "with_it": 4.81}, "d_band_centre_of_the_bonded_atoms_when_clean_eV": -2.45, "largest_move_of_a_slab_atom_Å": 0.24, "wavenumbers_cm-1": "97i 15 17 21 27 29 40 62 77 94 106 116 132 203 206 221 245 250 284 315 352 357 378 388 480 504 521 529 596 603 613 621 650 670 716 720 794 833 917 1072 1083 1085 1099 1121 1144 1171 1202 1282 1359 1378 1398 1465 1510 2790 2926 3010 3160", "structure_Å": "Al1 0.00 0.00 1.96; C2 0.54 -2.73 2.05; H3 1.20 -2.14 2.71; H4 -0.43 -2.91 2.55; H5 1.04 -3.72 2.05; O6 -1.27 -0.41 3.20; C7 -1.08 -0.55 4.48; C8 0.11 -0.27 5.15; H9 0.17 -0.43 6.23; C10 1.22 0.22 4.47; O11 1.27 0.44 3.19; C12 2.52 0.55 5.19; F13 2.84 1.85 5.02; F14 3.53 -0.20 4.69; F15 2.44 0.31 6.52; C16 -2.30 -1.08 5.22; F17 -2.08 -1.22 6.54; F18 -2.66 -2.28 4.72; F19 -3.35 -0.24 5.06; Cu(s) 1.38 0.50 -0.05; Cu(s) 0.14 -1.78 0.24; Cu(s) -1.18 0.50 -0.05"}}, "notes": ["Whatever has over nine atoms other than H is in a wider cell than the rest. Each energy is taken against its own cell's clean slab."], "run_times": ["a search for a fragment's poses with the learned potential PET-MAD (119 atoms): 1,722 s on 16 vCPUs (Intel Xeon).", "a search for a step's saddles with the learned potential PET-MAD (119 atoms): 3,361 s on 16 vCPUs (Intel Xeon).", "rev-vdW-DF2 search for a saddle and its ends in our DFT code, with the learned potential PET-MAD choosing the steps (119 atoms): 3,835 s on 16 vCPUs (Intel Xeon).", "rev-vdW-DF2 relaxation of a slab in our DFT code (100 atoms): 52 s on 16 vCPUs (AMD EPYC).", "rev-vdW-DF2 single point on a slab in our DFT code, with a search for lower electronic states, 3 runs (100 to 119 atoms): 39 to 1,406 s each on 16 vCPUs (AMD EPYC, Intel Xeon).", "r²SCAN+rVV10 single point on a slab in our DFT code, with a search for lower electronic states, 2 runs (100 to 119 atoms): 264 to 1,003 s each on 16 vCPUs (AMD EPYC, Intel Xeon).", "optB88-vdW single point on a slab in our DFT code, with a search for lower electronic states, 2 runs (100 to 119 atoms): 138 to 194 s each on 16 vCPUs (Intel Xeon).", "RPBE single point on a slab in our DFT code, with a search for lower electronic states, 2 runs (100 to 119 atoms): 89 to 118 s each on 16 vCPUs (AMD EPYC, Intel Xeon).", "searches for saddles and their ends with a learned potential, and not DFT (119 atoms): 29 s on one shared H100.", "rev-vdW-DF2 force constants of an adsorbate by finite differences in our DFT code, 4 runs (119 atoms): 1,164 to 2,636 s each on 16 vCPUs (AMD EPYC, Intel Xeon)."]}